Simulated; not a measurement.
{"title": "Cl* + H* → HCl(g), with both atoms from the first of two neighbouring top atoms that aren't dimerised (SiH–Cl and SiH–H) on otherwise H-covered Si(001)-2×1", "sort": "recombinative desorption", "process": "epitaxy on Si from the vapour, or its doping, pretreatment or contamination", "equation": "Cl* + H* → HCl(g)", "surface": "H-covered Si(001)-2×1: rows of dimers, of which one in eight is opened into two units like those of the dihydride. Each dangling bond bears H, except at the reacting site. The site is two neighbouring top atoms that aren't dimerised (Si and Si), of which the first bears Cl and the second H. Each also has an outer H. In this step both atoms leave the first. A later move of H from the second, which would give a monohydride dimer, wasn't sought. In the equation, * marks a group on the surface.", "series": [{"series": "recombinative desorption, as the site changes (reaction: Cl* + H* → HCl(g); crystal: Si; face: (001)-2×1; cover of the other sites: H)", "what_changes": "the site", "here": "with both atoms from the first of two neighbouring top atoms that aren't dimerised (SiH–Cl and SiH–H)"}, {"series": "recombinative desorption, as the reaction changes (crystal: Si; face: (001)-2×1; cover of the other sites: H; site: two neighbouring top atoms that aren't dimerised, of which only the first reacts)", "what_changes": "the reaction", "here": "Cl* + H* → HCl(g), with both atoms from the first of two neighbouring top atoms that aren't dimerised (SiH–Cl and SiH–H)"}, {"series": "recombinative desorption, as the crystal changes (reaction: Cl* + H* → HCl(g); face: (001)-2×1; cover of the other sites: H; site: two neighbouring top atoms that aren't dimerised, of which only the first reacts)", "what_changes": "the crystal", "here": "Si, with both atoms from the first of two neighbouring top atoms that aren't dimerised (SiH–Cl and SiH–H)"}, {"series": "recombinative desorption, as the site's atoms change (reaction: Cl* + H* → HCl(g); crystal: Si; face: (001)-2×1; cover of the other sites: H; site: two neighbouring top atoms that aren't dimerised, of which only the first reacts)", "what_changes": "the site's atoms", "here": "with both atoms from the first of two neighbouring top atoms that aren't dimerised (SiH–Cl and SiH–H)"}, {"series": "recombinative desorption, as the strain changes (reaction: Cl* + H* → HCl(g); crystal: Si; face: (001)-2×1; cover of the other sites: H; with both atoms from the first of two neighbouring top atoms that aren't dimerised (SiH–Cl and SiH–H))", "what_changes": "the strain", "here": "none"}, {"series": "recombinative desorption, as the top layers change (reaction: Cl* + H* → HCl(g); crystal: Si; face: (001)-2×1; cover of the other sites: H; site: two neighbouring top atoms that aren't dimerised, of which only the first reacts)", "what_changes": "the top layers", "here": "the crystal's own, with both atoms from the first of two neighbouring top atoms that aren't dimerised (SiH–Cl and SiH–H)"}], "method": {"slab": "The slab has 7 atomic layers, and was built at the bulk's r²SCAN+rVV10 lattice constants. Its lowest two layers are held, as is the underside's ending of H. The top's reconstruction and cover were chosen, and weren't tested against others. For this record DFT relaxed all but the 64 held atoms of the slab's 162 (Si₁₁₂H₄₉Cl), in a periodic cell of 15.37 by 15.37 Å at 90° (2.36 nm²) that is 25 Å high.", "dft": "Plane-wave PAW DFT in our DFT code, with a cutoff of 510 eV (around which the plane waves fade out), the single k-point (0.25, 0.25), Gaussian smearing of 0.02 eV and a dipole correction. Each gas is one molecule in a box, at the same cutoff. Structures were converged on r²SCAN+rVV10's own forces, to 0.03 eV/Å unless a doubt says otherwise, by our optimiser, in which a learned potential only chooses the next point. Each energy is then a single point with a search for lower electronic states, magnetic ones included. The values in HSE06-D3(BJ), rev-vdW-DF2, RPBE and ωB97M-V are such single points on r²SCAN+rVV10's structures, and not those methods' own minima or saddles. RPBE has no dispersion term, so can put a state that dispersion binds, as it does a large adsorbed molecule, far too high.", "search": "Paths were searched with the potential PET-MAD (PET-MAD-S 1.6, learned from r²SCAN without spin), with D3(BJ) added. From 1 choice of reacting atoms it relaxed 95 poses with the bonds half made, tried to climb from 1 of them to saddles, and drove the bonds from 10 other starts, and found 10 paths, repeats included. One of the lowest paths was then tried in DFT. Each saddle has a negative curvature in DFT, and was followed down on both sides. A lower path, or another reaction altogether, may exist.", "clusters": "A value “on a cluster” is the slab's in ωB97M-V, plus the named method's less ωB97M-V's on H11ClSi4, which is cut from each structure around the reacting atoms, with H on its 8 cut bonds. A gas is its own cluster. Those runs are our DFT code's, all-electron and scalar-relativistic, with the functionals in x2c-TZVPPall with added diffuse functions, and with no counterpoise correction. CCSD(T) is on restricted Hartree–Fock orbitals, with a frozen core and frozen natural orbitals, in x2c-TZVPPall, and MP2 adds the step to x2c-QZVPPall with diffuse functions, without extrapolating. Whatever the cluster leaves out, such as most of a molecule's binding by dispersion, stays the hybrid's. As a test of the cut, the change from r²SCAN+rVV10 to ωB97M-V in the barrier differs by 0.10 eV between cluster and slab, or 4% of that value.", "zero_point_terms": "They are harmonic, from the vibrations of 6 atoms at and around the reacting bonds, with all the others held. Each is for r²SCAN+rVV10's own states, and needn't suit a method whose value is between others.", "warnings": "The optimiser's points go through the program's interface for dynamics, which can warn of a trajectory's energy whenever the search jumps to an unrelated structure. A real change of electronic state at a given structure shows against its single point, and is then listed as a doubt."}, "known_errors": ["This sort of step missed our check against measurements. Against 6 measured barriers to the desorption of H₂ from Si, Ge and diamond, and of HCl and HBr from Ge, with zero-point terms added and the lowest of our mechanisms for each, r²SCAN+rVV10 was off by 0.33 eV on average (15% of their mean size), and too high in 4. On the same structures the error was 0.34 eV (15%) in HSE06-D3(BJ), 0.43 eV (19%) in rev-vdW-DF2, 0.49 eV (21%) in RPBE. Of 8 differences over 0.3 eV between those cases, r²SCAN+rVV10 had the right sign in 8, and was off by 0.63 eV (39%) on average. Most of the references rest on desorption peaks with an assumed prefactor, and are uncertain by about 15%. The largest misses, on diamond, are each for one mechanism. ", "In 94 random steps of this kind, a second search with two to four times the tries found a path more than 0.1 eV lower, or one with no barrier, in 6, where barriers averaged 1.0 eV. Six slower ones hadn't ended, and neither search can find a mechanism that wasn't among its routes.", "On our structures, mostly of non-metals, VASP's single points repeated 133 of r²SCAN+rVV10's barriers to 0.008 eV on average (1% of their mean size), and 159 reaction energies to 0.012 eV (1%). A finer k-mesh moved such values by under 0.01 eV on average (under 1%), and by 0.17 eV at most.", "Energies are electronic ones, extrapolated to no smearing, with no zero-point, thermal or entropy terms and no spin–orbit coupling. They hold for this slab and coverage, and the slab's size wasn't varied for this case."], "reacting_bonds": {"site_and_mechanism": "both atoms leave one Si atom", "bonds_to_form": ["H145–Cl162"], "bonds_to_break": ["Si11–H145"], "bonds_free_to_break_or_stay": ["Si11–Cl162"]}, "outcome": "One saddle was found on the path.", "values": [{"quantity": "barrier", "definition": "The energy of the saddle less that of the surface before the step.", "eV": {"r²SCAN+rVV10": 2.68, "CCSD(T) on a cluster": 2.96, "HSE06-D3(BJ)": 2.69, "rev-vdW-DF2": 2.43, "RPBE": 2.32, "ωB97M-V": 2.96}, "agreement": "The slab's 4 methods with dispersion span 0.53 eV, or 20% of r²SCAN+rVV10's value.", "zero_point_term_to_add_eV": {"r²SCAN+rVV10": -0.12}}, {"quantity": "reverse barrier", "definition": "The energy of the saddle less that of the path's end.", "eV": {"r²SCAN+rVV10": 0.5, "CCSD(T) on a cluster": 0.58, "HSE06-D3(BJ)": 0.55, "rev-vdW-DF2": 0.46, "RPBE": 0.5, "ωB97M-V": 0.59}, "agreement": "The slab's 4 methods with dispersion span 0.13 eV, or 26% of r²SCAN+rVV10's value.", "zero_point_term_to_add_eV": {"r²SCAN+rVV10": -0.03}}, {"quantity": "reaction energy", "definition": "The energy of the products apart less that of the surface before the step. It's negative where the step releases energy. The surface after was relaxed from this path's end, and may not be in its lowest form.", "eV": {"r²SCAN+rVV10": 2.48, "CCSD(T) on a cluster": 2.57, "HSE06-D3(BJ)": 2.45, "rev-vdW-DF2": 2.24, "RPBE": 1.85, "ωB97M-V": 2.58}, "agreement": "The slab's 4 methods with dispersion agree on the sign, and span 0.34 eV, or 14% of r²SCAN+rVV10's value. RPBE, without dispersion, has the same sign as r²SCAN+rVV10.", "zero_point_term_to_add_eV": {"r²SCAN+rVV10": -0.12}}, {"quantity": "reaction energy before anything leaves", "definition": "The energy of the path's end less that of the surface before the step.", "eV": {"r²SCAN+rVV10": 2.18, "CCSD(T) on a cluster": 2.37, "HSE06-D3(BJ)": 2.13, "rev-vdW-DF2": 1.97, "RPBE": 1.82, "ωB97M-V": 2.36}, "agreement": "The slab's 4 methods with dispersion agree on the sign, and span 0.39 eV, or 18% of r²SCAN+rVV10's value. RPBE, without dispersion, has the same sign as r²SCAN+rVV10.", "zero_point_term_to_add_eV": {"r²SCAN+rVV10": -0.09}}, {"quantity": "desorption energy of what leaves", "definition": "The energy of the products apart less that of the path's end. It includes the surface's relaxation afterwards, and no barrier to it was searched for.", "eV": {"r²SCAN+rVV10": 0.3, "CCSD(T) on a cluster": 0.2, "HSE06-D3(BJ)": 0.32, "rev-vdW-DF2": 0.27, "RPBE": 0.03, "ωB97M-V": 0.22}, "agreement": "The slab's 4 methods with dispersion agree on the sign, and span 0.10 eV, or 33% of r²SCAN+rVV10's value.", "zero_point_term_to_add_eV": {"r²SCAN+rVV10": -0.03}}], "rate_constants": {"about": "log₁₀ of rates in s⁻¹ over one saddle at one site, by harmonic transition-state theory. Each takes its method's energies, and r²SCAN+rVV10's quantum vibrations of the atoms that the zero-point terms cover, with those under 50 cm⁻¹ raised to that. The spread is that of the methods with dispersion. It isn't the whole error, since tunnelling, other paths, anharmonic motion and the other atoms' entropy are left out. None is given where a barrier is too low for the theory, or from a molecule that the method binds by under 3kT. They haven't been checked against measurements, and aren't rates of growth or etching.", "tables": [{"of": "From the surface before the step over the saddle.", "rates": [{"celsius": 400, "log10_per_second": {"r²SCAN+rVV10": -5.7, "CCSD(T) on a cluster": -7.7, "HSE06-D3(BJ)": -5.7, "rev-vdW-DF2": -3.8, "RPBE": -3.0, "ωB97M-V": -7.7}, "spread_in_decades": 3.9}, {"celsius": 600, "log10_per_second": {"r²SCAN+rVV10": -1.2, "CCSD(T) on a cluster": -2.8, "HSE06-D3(BJ)": -1.2, "rev-vdW-DF2": 0.3, "RPBE": 0.9, "ωB97M-V": -2.7}, "spread_in_decades": 3.1}, {"celsius": 800, "log10_per_second": {"r²SCAN+rVV10": 1.7, "CCSD(T) on a cluster": 0.4, "HSE06-D3(BJ)": 1.6, "rev-vdW-DF2": 2.9, "RPBE": 3.4, "ωB97M-V": 0.4}, "spread_in_decades": 2.5}, {"celsius": 1000, "log10_per_second": {"r²SCAN+rVV10": 3.6, "CCSD(T) on a cluster": 2.5, "HSE06-D3(BJ)": 3.6, "rev-vdW-DF2": 4.6, "RPBE": 5.0, "ωB97M-V": 2.5}, "spread_in_decades": 2.1}]}, {"of": "Backwards from the path's end over the saddle. The molecule can desorb instead, so this doesn't rank gases by how readily they react.", "rates": [{"celsius": 400, "log10_per_second": {"r²SCAN+rVV10": 9.0, "CCSD(T) on a cluster": null, "HSE06-D3(BJ)": 8.6, "rev-vdW-DF2": 9.3, "RPBE": null, "ωB97M-V": 8.3}}, {"celsius": 600, "log10_per_second": {"r²SCAN+rVV10": 9.8, "CCSD(T) on a cluster": null, "HSE06-D3(BJ)": 9.6, "rev-vdW-DF2": 10.1, "RPBE": null, "ωB97M-V": null}}, {"celsius": 800, "log10_per_second": {"r²SCAN+rVV10": null, "CCSD(T) on a cluster": null, "HSE06-D3(BJ)": 10.1, "rev-vdW-DF2": null, "RPBE": null, "ωB97M-V": null}}]}]}, "states": {"about": "All of these are r²SCAN+rVV10's, unless a key names another method. An atom's number is its place in the cell, and a bonded neighbour is any atom within about 1.3 times the sum of the covalent radii, which at a saddle can be a mere contact. Energies count from the surface before the step, with any arriving gas far away. An imaginary wavenumber is from DFT's curvature along a direction that the optimiser's model gave, so its size is a lower limit. Stiff vibrations are the harmonic ones above 1300 cm⁻¹, of the atoms around the reacting bonds alone. Bader's charges are left out where their basins were doubtful, and on a slab with covalent bonds between like atoms, where their signs can mislead. Löwdin's are on another scale, and are too positive by the electrons that their orbitals miss, as their mean shows. A slab's gap and edges are those of the whole thin slab at its k-points, surface states and underside included, so they aren't the material's own. Those points omit Γ, so they can overstate even the slab's gap, and serve only to compare states. Where a molecule has no bound empty level, its LUMO is a state of its box. The dipole is the whole cell's, and is positive where its positive end is on top.", "in_order": [{"state": "the surface before the step", "is": "a minimum", "energy_eV": 0.0, "lengths_Å": {"H145–Cl162": 2.81, "Si11–H145": 1.49, "Si11–Cl162": 2.07}, "stiff_vibrations_per_cm": [2165, 2198], "bonded_neighbours_Å": {"Si11": "H145 1.49, Cl162 2.07, Si23 2.35, Si27 2.35", "H145": "Si11 1.49", "Cl162": "Si11 2.07"}, "loewdin_charges_e": {"Si11": 0.49, "H145": -0.09, "Cl162": -0.24, "mean of all atoms": 0.04}, "gap_eV": {"r²SCAN+rVV10": 1.97, "HSE06-D3(BJ)": 2.43}, "band_edges_from_the_vacuum_eV": {"r²SCAN+rVV10": {"highest_filled": -5.47, "lowest_empty": -3.5}, "HSE06-D3(BJ)": {"highest_filled": -5.73, "lowest_empty": -3.3}}, "dipole_e_Å": 0.08}, {"state": "the path's start", "is": "a minimum", "energy_eV": 0.0, "lengths_Å": {"H145–Cl162": 2.81, "Si11–H145": 1.49, "Si11–Cl162": 2.07}}, {"state": "the saddle", "is": "a saddle", "energy_eV": 2.68, "lengths_Å": {"H145–Cl162": 1.46, "Si11–H145": 1.79, "Si11–Cl162": 2.88}, "angles_deg": {"Si11–H145–Cl162": 125, "Si11–Cl162–H145": 31}, "imaginary_wavenumber_per_cm": 164, "stiff_vibrations_per_cm": [2169], "bonded_neighbours_Å": {"Si11": "H145 1.79, Si27 2.34, Si23 2.34", "H145": "Cl162 1.46, Si11 1.79", "Cl162": "H145 1.46"}, "loewdin_charges_e": {"Si11": 0.15, "H145": 0.16, "Cl162": -0.25, "mean of all atoms": 0.04}, "gap_eV": {"r²SCAN+rVV10": 1.35, "HSE06-D3(BJ)": 1.81}, "dipole_e_Å": -0.07}, {"state": "the path's end", "is": "a minimum", "energy_eV": 2.18, "lengths_Å": {"H145–Cl162": 1.33, "Si11–H145": 2.25, "Si11–Cl162": 3.52}, "stiff_vibrations_per_cm": [1658, 2200], "bonded_neighbours_Å": {"Si11": "H161 1.71, Si27 2.38, Si23 2.38", "H145": "Cl162 1.33", "Cl162": "H145 1.33"}, "loewdin_charges_e": {"Si11": 0.03, "H145": 0.2, "Cl162": -0.25, "mean of all atoms": 0.04}, "gap_eV": {"r²SCAN+rVV10": 1.67, "HSE06-D3(BJ)": 2.2}, "dipole_e_Å": -0.14, "other_bonds_since_the_reactants": "Si11–H161 formed"}, {"state": "the surface after the step", "is": "a minimum", "stiff_vibrations_per_cm": [1570], "bonded_neighbours_Å": {"Si11": "H161 1.72, Si27 2.39, Si23 2.39"}, "loewdin_charges_e": {"Si11": 0.02, "mean of all atoms": 0.04}, "gap_eV": {"r²SCAN+rVV10": 1.65, "HSE06-D3(BJ)": 2.16}, "band_edges_from_the_vacuum_eV": {"r²SCAN+rVV10": {"highest_filled": -5.23, "lowest_empty": -3.58}, "HSE06-D3(BJ)": {"highest_filled": -5.46, "lowest_empty": -3.29}}, "dipole_e_Å": 0.15, "other_bonds_since_the_reactants": "Si11–H161 formed"}, {"state": "the leaving gas", "is": "a molecule of HCl", "lengths_Å": {"H145–Cl162": 1.28}, "stiff_vibrations_per_cm": [2972], "bonded_neighbours_Å": {"H145": "Cl162 1.28", "Cl162": "H145 1.28"}, "loewdin_charges_e": {"H145": 0.28, "Cl162": -0.19, "mean of all atoms": 0.05}, "homo_lumo_gap_eV": {"r²SCAN+rVV10": 7.77, "HSE06-D3(BJ)": 8.29}}]}, "structures": {"about": "Positions in Å of the reacting groups and the atoms that hold them, with the vacuum along +z. The slab is periodic in its plane, so two bonded atoms may be printed a cell apart. The minima and saddles are r²SCAN+rVV10's.", "the path's start": "Si11 7.36 7.69 15.05; Si23 7.75 5.74 13.78; Si27 7.75 9.63 13.78; H145 5.89 7.69 15.27; H161 10.71 7.69 16.22; Cl162 8.13 7.69 16.97", "the saddle": "Si11 7.06 7.70 14.94; Si23 7.77 5.79 13.77; Si27 7.78 9.60 13.77; H145 6.92 7.68 16.72; H161 10.33 7.69 16.03; Cl162 8.04 7.65 17.64", "the path's end": "Si11 7.90 7.69 15.26; Si23 7.79 5.81 13.79; Si27 7.78 9.57 13.79; H145 8.46 6.86 17.27; H161 9.60 7.72 15.44; Cl162 9.19 6.15 18.14"}, "run_times": ["relaxations with the learned potential PET-MAD and D3(BJ) (162 atoms): 32 s on 8 vCPUs (AMD EPYC).", "search for the step's paths with the learned potential PET-MAD and D3(BJ) (162 atoms): 3,290 s on 16 vCPUs (AMD EPYC).", "r²SCAN+rVV10 relaxation in our DFT code, with the learned potential PET-MAD choosing the steps, 2 runs (160 to 162 atoms): 45 to 81 s each on 16 vCPUs (AMD EPYC).", "r²SCAN+rVV10 single point in our DFT code, with a search for lower electronic states, 6 runs (160 to 162 atoms): 92 to 323 s each on 16 vCPUs (AMD EPYC).", "r²SCAN+rVV10 search for saddles and their ends in our DFT code, with the learned potential PET-MAD choosing the steps (162 atoms): 553 s on 16 vCPUs (AMD EPYC).", "r²SCAN+rVV10 relaxation of a molecule in our DFT code, with the learned potential PET-MAD choosing the steps (2 atoms): 26 s on 8 vCPUs (AMD EPYC).", "r²SCAN+rVV10 single point of a molecule in our DFT code, with a search for lower electronic states (2 atoms): 22 s on 8 vCPUs (AMD EPYC).", "rev-vdW-DF2 single point of a molecule in our DFT code, with a search for lower electronic states (2 atoms): 18 s on 8 vCPUs (AMD EPYC).", "RPBE single point of a molecule in our DFT code, with a search for lower electronic states (2 atoms): 9 s on 8 vCPUs (AMD EPYC).", "HSE06-D3(BJ) single point of a molecule in our DFT code, with a search for lower electronic states (2 atoms): 19 s on 8 vCPUs (AMD EPYC).", "ωB97M-V single point of a molecule in our DFT code, with a search for lower electronic states (2 atoms): 43 s on 8 vCPUs (AMD EPYC).", "rev-vdW-DF2 single point in our DFT code, with a search for lower electronic states (162 atoms): 122 s on 16 vCPUs (Intel Xeon).", "RPBE single point in our DFT code, with a search for lower electronic states (162 atoms): 43 s on 16 vCPUs (AMD EPYC).", "HSE06-D3(BJ) single point in our DFT code, with a search for lower electronic states (162 atoms): 22 s on one H200.", "ωB97M-V single point in our DFT code, with a search for lower electronic states (162 atoms): 66 s on one H200.", "rev-vdW-DF2 single points on 3 structures in our DFT code, with a search for lower electronic states (162 atoms): 234 s on 16 vCPUs (AMD EPYC).", "RPBE single points on 3 structures in our DFT code, with a search for lower electronic states (162 atoms): 294 s on 16 vCPUs (Intel Xeon).", "HSE06-D3(BJ) single points on 3 structures in our DFT code, with a search for lower electronic states (162 atoms): 56 s on one H200.", "ωB97M-V single points on 3 structures in our DFT code, with a search for lower electronic states (162 atoms): 215 s on one H100.", "r²SCAN+rVV10 force constants by finite differences in our DFT code, 4 runs (160 to 162 atoms): 385 to 689 s each on 16 vCPUs (Intel Xeon).", "r²SCAN+rVV10 force constants by finite differences in our DFT code (2 atoms): 35 s on 8 vCPUs (AMD EPYC).", "single points of a molecule or a capped cluster in HSE06-D3(BJ), ωB97M-V, r²SCAN+rVV10, in a triple-zeta basis, in our DFT code, 5 runs (2 to 16 atoms): 4 to 12 s each on 8 vCPUs (AMD EPYC).", "CCSD(T) of a molecule or a capped cluster in a triple-zeta basis, with MP2 in a quadruple-zeta one, in our DFT code, 5 runs (2 to 16 atoms): 5 to 88 s each on 8 vCPUs (AMD EPYC)."]}